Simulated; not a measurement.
{"formula": "La4RhIrSe2", "space_group": "P2/m", "property": "orbital make-up of the electronic states", "method": {"name": "r²SCAN+rVV10, with Löwdin's projections of the states", "program": "our DFT code", "known_error": "In our tests on 61 crystals, our DFT code and VASP agreed within 0.05 eV on a centre and 1 point on a share nine times in ten, but another choice of orbitals often changes a share by 10 to 60% of itself, and typically moves a centre by 0.1 eV, or by 0.3 for an early metal's d and 0.7 for a metal's p."}, "notes": ["Our DFT code projects the states on free atoms' orbitals, made orthogonal by Löwdin's method, and our own script averages over energy, so counts and shares are approximate.", "A shell's centre is the mean energy of the middle 80% of its filled states, over all its element's atoms, and its marks are the means around their 10% and 90% points. Its count includes its share of the bonds, so a formally empty shell has one too.", "Energies are from the Fermi level, and states are counted down to −12 eV, or −17 for La 5d and Se 4p. A shell may have gaps between its marks, so its centre is a mean and needn't be a level. Weight in a distant band can pull a mark far out, and the centre too.", "Densities of states are of both spins, and are converged to about 5%, except beside narrow peaks and in dips. Those at the Fermi level are averaged over about 0.1 eV, so beside a steep edge they take in its tail.", "The rest of the states lies in shells that aren't named, such as most elements' outer s, or in no orbital, as between the atoms. Most metals' empty p shells aren't projected on, so their neighbours' counts and shares take in part of that weight.", "The d shell of La is wide enough to take in part of the neighbours' states, so its weight in the filled states and at the Fermi level can be too high.", "The f shell of La is empty in the free atom, so its count is mixed in from other states, and its weight in the filled states and at the Fermi level depends much on the projection.", "These states are calculated without spin–orbit coupling, which would split Ir 5d and Se 4p."], "values": {"filled_shells": {"La 5d": {"electrons_per_atom": 1.9, "centre_eV": -2.8, "lower_mark_eV": -5.5, "upper_mark_eV": -0.3}, "La 4f": {"electrons_per_atom": 0.2, "centre_eV": -2.27, "lower_mark_eV": -3.4, "upper_mark_eV": -0.8}, "Rh 4d": {"electrons_per_atom": 8.4, "centre_eV": -2.35, "lower_mark_eV": -3.2, "upper_mark_eV": -2.0}, "Ir 5d": {"electrons_per_atom": 8.1, "centre_eV": -2.54, "lower_mark_eV": -3.4, "upper_mark_eV": -2.0}, "Se 4p": {"electrons_per_atom": 4.5, "centre_eV": -3.65, "lower_mark_eV": -4.4, "upper_mark_eV": -2.2}}, "states_at_the_fermi_level_per_eV_per_atom": 0.63, "mean_states_per_eV_per_atom_in_ranges_from_the_fermi_level": {"−1.5 to 0 eV": 0.23, "−0.3 to 0 eV": 0.5, "0 to 0.3 eV": 0.66, "0 to 1.5 eV": 0.82}, "shares_at_the_fermi_level_percent": {"La 5d": 66, "Se 4p": 7, "La 4f": 7, "Rh 4d": 2, "Ir 5d": 2, "the rest": 17}, "states_at_the_fermi_level_per_eV_per_atom_of_its_element": {"La 5d": 0.83, "La 4f": 0.082, "Rh 4d": 0.092, "Ir 5d": 0.081, "Se 4p": 0.17}}, "structure": {"cell": {"a": 7.217, "b": 4.164, "c": 7.676, "beta": 108.14}, "sites": [["La", "2m", 0.2588, 0, 0.7748], ["La", "2n", 0.2434, 0.5, 0.2253], ["Rh", "1a", 0, 0, 0], ["Ir", "1e", 0.5, 0.5, 0], ["Se", "1f", 0, 0.5, 0.5], ["Se", "1g", 0.5, 0, 0.5]], "relaxed_in": "r²SCAN+rVV10", "starting_structure": "a calculated one from the Alexandria database"}, "ground_state": {"method": "r²SCAN+rVV10", "program": "our DFT code", "energy_above_hull_meV_per_atom": 55, "magnetic_order": "none"}, "notes_on_the_results": {"notes": ["Within 1.5 eV of the Fermi level the density of states, per eV and atom and averaged over about 0.1 eV, is highest (1.58) at +1.35 eV. Within 1.5 eV of the Fermi level it is lowest (0.011) at −1.05 eV."]}, "run_times": {"this_property": ["Our DFT code, r²SCAN+rVV10 single point with density of states (8 atoms, 225 k-points, 1,440-point k-mesh for the density of states): 46 s on 16 vCPUs (AMD EPYC)."]}}